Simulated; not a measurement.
{"formula": "Sc4Rh5Al", "space_group": "P4/mmm", "property": "electric field gradients and quadrupole couplings", "method": {"name": "r²SCAN", "program": "dft", "known_error": "In our tests on 74 crystals, 83 quadrupole couplings of various elements lay typically 10% from the measured ones, and within 25% four times in five, though small ones can be far off."}, "notes": ["The gradients are for atoms at rest. Vzz is the tensor's principal value of largest size. A coupling is the size of eQVzz/h, for the isotope's tabulated quadrupole moment Q (Stone, IAEA, INDC(NDS)-0833, 2021). A site's number counts its element's sites in the structure's order."], "structure": {"cell": {"a": 3.17, "c": 15.779}, "sites": [["Sc", "2g", 0, 0, 0.1027], ["Sc", "2g", 0, 0, 0.3076], ["Rh", "1c", 0.5, 0.5, 0], ["Rh", "2h", 0.5, 0.5, 0.2046], ["Rh", "2h", 0.5, 0.5, 0.4099], ["Al", "1b", 0, 0, 0.5]], "relaxed_in": "r²SCAN", "starting_structure": "a calculated one from the Alexandria database"}, "values": {"sites": {"Sc1": {"Vzz_1e21_V_per_m2": 0.1, "asymmetry": 0.0, "isotope": "45Sc", "quadrupole_coupling_size_MHz": 0.534, "highest_NQR_line_MHz": 0.114}, "Sc2": {"Vzz_1e21_V_per_m2": 0.0}, "Rh1": {"Vzz_1e21_V_per_m2": 0.57, "asymmetry": 0.0}, "Rh2": {"Vzz_1e21_V_per_m2": 1.01, "asymmetry": 0.0}, "Rh3": {"Vzz_1e21_V_per_m2": -3.84, "asymmetry": 0.0}, "Al": {"Vzz_1e21_V_per_m2": -0.98, "asymmetry": 0.0, "Vzz_axis": "along c", "isotope": "27Al", "quadrupole_coupling_size_MHz": 3.46, "highest_NQR_line_MHz": 1.04}}}, "ground_state": {"method": "r²SCAN", "program": "dft", "energy_above_hull_meV_per_atom": 33, "magnetic_order": "none"}, "notes_on_the_results": {"notes": ["By Löwdin's projections, Al's p orbital along the axis of Vzz holds 0.84 electrons, and the two across it 0.72 each on average. These counts move charge from anions to cations, so they compare only between sites with like neighbours, and to about 0.03 electron. In our tests an imbalance of under 0.2 electron followed the gradient poorly.", "At Sc2, Vzz is under 0.005 in size, and is counted as zero.", "At Sc1, Rh1, Rh2 and Rh3, a coarser mesh of k-points may change the gradient by up to a quarter, or by 0.04 × 10²¹ V/m² where it is small."]}, "run_times": {"this_property": ["r²SCAN single point with electric field gradients (10 atoms, 2,592 k-points): 14 s on 16 vCPUs (AMD EPYC).", "r²SCAN single point with electric field gradients (10 atoms, 1,176 k-points): 29 s on 4 vCPUs (AMD EPYC).", "r²SCAN single point (10 atoms, 576 k-points): 23 s on 4 vCPUs (AMD EPYC).", "Together these used 7.2 vCPU-minutes."]}}